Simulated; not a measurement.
{"formula": "Ag2InAlSe4", "space_group": "I-4", "property": "point defect", "of": {"defect": "F on Se's site"}, "method": {"name": "HSE06 supercell at one k-point, with the atoms held where r²SCAN+rVV10 left them after a search in PBEsol, and corrected for its size", "program": "VASP 6.6.1, with our DFT code for the band gap and the permittivities, and pydefect 0.10.1 for the correction", "known_error": "Twenty donors' levels were 0.13 eV from measured ones on average, but the eight deeper than 0.1 eV were 0.3 off and the worst 1.2."}, "notes": ["Charges from +1 to −1 were calculated, in a supercell of 48 atoms whose images lie 11.1 Å apart. There, at one mean-value k-point, away from Γ, VASP relaxed nine defect structures with PBEsol, and then, with r²SCAN+rVV10, the best at each charge that the defect held. A relaxation stops, often at its first step in the second functional, once it is predicted to gain under 4 meV more in the first or 8 meV in the second, and that gain is counted. One that runs out of steps may have up to 50 meV left. The size correction (after Kumagai and Oba) uses a static permittivity of 9.6 to 9.7 by axis.", "Only the nearest neighbours are listed, so longer bonds may be left out.", "The remaining notes are on the crystal's structure and ground state.", "r²SCAN+rVV10 puts Cu's and Ag's filled d levels too high, so such a compound's gap is typically 0.6 to 1.1 eV too narrow, and can close."], "caution": "Some of these results are doubtful; see the notes after them.", "values": {"host_band_gap_eV": 1.61, "stable_charges": null, "transition_levels": [{"charges": "+1/-1", "above_valence_band_eV": null, "below_conduction_band_eV": null}]}, "structure": {"cell": {"a": 6.051, "c": 11.316}, "sites": [["Ag", "2a", 0, 0, 0], ["Ag", "2c", 0, 0.5, 0.25], ["In", "2b", 0, 0, 0.5], ["Al", "2d", 0, 0.5, 0.75], ["Se", "8g", 0.2292, 0.2652, 0.632]], "relaxed_in": "r²SCAN+rVV10", "starting_structure": "a calculated one from the Materials Project"}, "ground_state": {"method": "r²SCAN+rVV10", "program": "our DFT code", "energy_above_hull_meV_per_atom": 1, "magnetic_order": "none"}, "notes_on_the_results": {"notes": ["VASP then ran HSE06 on four of the defect's structures and on the perfect cell, with the atoms held. Those are the states that were stable in r²SCAN or might become so, and the hybrid hasn't tested any other charge. The valence-band top is the perfect cell's highest level, moved by r²SCAN's step from its k-point to the true top, and the gap of 1.6 eV is HSE06's by our DFT code.", "As the Fermi level rises through the gap, the defect's charge seems to go from +1 to −1. (+1/−1) isn't settled: at a charge of 0, the study in r²SCAN, with self-interaction taken out, traps its electron, and the hybrid binds it less than that study does, and by under 0.6 eV if at all, on a structure from that study. Whatever that state's energy, the charges +1 and −1 cross 1.25 eV above the valence-band top and 0.36 eV below the conduction-band bottom, so the donor level is at least that deep. The charge of −1 may not be stable at all, since the state at a charge of 0 may lie lower.", "Counting from the valence-band top, the study from r²SCAN+rVV10's energies, in the same gap, has (+1/−1) at 1.01 eV.", "At a charge of +1, it has 1 Al at 1.75 Å and 1 In at 2.36 Å, where Se had 1 Al at 2.39 Å, 1 In at 2.59 Å and 2 Ag at 2.64 Å (of which 2 Ag are now 3.93 to 4.10 Å away), and lies 1.0 Å off the site, and 2 Ag atoms have moved 0.7 Å away from the defect's site. At a charge of −1, it has 1 Al at 1.69 Å, 1 Ag at 2.67 Å and 1 In at 2.69 Å, where Se had 1 Al at 2.39 Å, 1 In at 2.59 Å and 2 Ag at 2.64 Å (of which 1 Ag is now 3.08 Å away), and lies 1.2 Å off the site, and one In atom has moved 1.0 Å towards the defect's site.", "These further numbers aren't settled. A state at a charge of 0 isn't counted, since a carrier is bound less than in r²SCAN with its self-interaction taken out. If it is counted, then by HSE06's own states, at +1, 0 and −1, the metastable (+1/0) lies 0.17 eV below the conduction-band bottom."]}, "run_times": {"this_property": ["Our DFT code, r²SCAN single point, 2 runs (8 atoms): 12 s (200 k-points) and 14 s (4×4×4 k-mesh) on 4 vCPUs.", "Our DFT code, r²SCAN single point with band energies, 3 runs (8 atoms): from 7 s (5×5×5 k-mesh, bands at 4 k-points) to 13 s (4×4×4 k-mesh, bands at 3 k-points) on 4 vCPUs, summing to 31 s.", "Our DFT code, HSE06 single point with band energies (8 atoms, 75 k-points, bands at 2 k-points): 43 s on 16 vCPUs (AMD EPYC).", "Our DFT code, r²SCAN DFPT Γ-point phonons, permittivity and Born charges with their ground state (8 atoms, 5×5×5 k-mesh, 8×8×8 k-mesh for the density and further k-points of its own for the field's response): 3.4 min on 4 vCPUs (AMD EPYC).", "pydefect, finite-size charge corrections, 13 runs: 1 to 3 s each on 4 vCPUs, summing to 26 s.", "Its runs, timed or not, include those on the perfect crystal, and the semilocal search for the defect's structures."]}}